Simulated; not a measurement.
{"series": "Exchange of EtCp in Co(EtCp)2 with a co-reactant, in the gas", "what_changes": "the co-reactant", "about": "These values are gathered from the members' own records, and the series may have further members that aren't given here. A pair of members is compared in the methods that have both. The methods disagree on it if two put it in opposite orders, each by more than any stated margin, and it's otherwise too close to tell if one is within that margin. Signs are counted likewise. A percentage is null where the mean size is within the margin. Agreement between methods doesn't show that they're right.", "quantities": [{"quantity": "the reaction's enthalpy at 298 K, in kJ/mol", "methods_and_checks": ["Single points, in Gaussian bases, on PBE0-D3(BJ) structures, with shared vibrational and spin–orbit terms. CCSD(T) is in a triple-zeta basis, with MP2's correction to quadruple zeta. A member may never have been made. The check that follows covers only the members that are marked as within it. On 30 measured exchange enthalpies (nearly all the mean, per ligand, of replacing all of a centre's halides, methyls or hydrides with HF or water), ωB97M-V is off by a mean of 5 kJ/mol (11%), and passes the marks that were set beforehand."], "members": [{"member": "H2, which leaves H on the centre and gives H–EtCp", "note": "Without the double hybrid the functionals' values of the reaction energy still span 54 kJ/mol, and no CCSD(T) decides between them. In ωB97M-V the quartet of Co(EtCp)2 is only 18 kJ/mol higher, which is too little to be sure of its spin. Its own record has more doubts.", "ωB97M-V": 151.9, "PBE0-D3(BJ)": 146.8, "r²SCAN-D4": 200.5, "ωB97M(2)": 296.1}, {"member": "HF, which leaves F on the centre and gives H–EtCp", "note": "The reaction energy by ωB97M(2) lies 103 kJ/mol outside the range of ωB97M-V, PBE0-D3(BJ) and r²SCAN-D4. Either side may be wrong, as where one determinant describes a species badly. In ωB97M-V the quartet of Co(EtCp)2 is only 18 kJ/mol higher, which is too little to be sure of its spin. Its own record has more doubts.", "ωB97M-V": 56.3, "PBE0-D3(BJ)": 58.8, "r²SCAN-D4": 98.7, "ωB97M(2)": 201.2}, {"member": "NH3, which leaves NH2 on the centre and gives H–EtCp", "note": "The reaction energy by ωB97M(2) lies 100 kJ/mol outside the range of ωB97M-V, PBE0-D3(BJ) and r²SCAN-D4. Either side may be wrong, as where one determinant describes a species badly. In ωB97M-V the quartet of Co(EtCp)2 is only 18 kJ/mol higher, which is too little to be sure of its spin. The methods disagree on the spin of Co(EtCp)(NH2): the broken-symmetry doublet (a mixture of spins, with ⟨S²⟩ = 1.01 in ωB97M-V) is lower in ωB97M(2). Every value is for the quartet.", "ωB97M-V": 125.3, "PBE0-D3(BJ)": 121.1, "r²SCAN-D4": 162.0, "ωB97M(2)": 261.7}, {"member": "H2O, which leaves OH on the centre and gives H–EtCp", "note": "The reaction energy by ωB97M(2) lies 100 kJ/mol outside the range of ωB97M-V, PBE0-D3(BJ) and r²SCAN-D4. Either side may be wrong, as where one determinant describes a species badly. In ωB97M-V the quartet of Co(EtCp)2 is only 18 kJ/mol higher, which is too little to be sure of its spin. Its own record has more doubts.", "ωB97M-V": 96.5, "PBE0-D3(BJ)": 96.4, "r²SCAN-D4": 136.2, "ωB97M(2)": 236.1}], "agreement": {"margin": 4.0, "all methods": {"on_each_member's_sign": {"agree": 4, "disagree": 0}, "on_each_pair's_order": {"agree": 6, "disagree": 0}}, "PBE0-D3(BJ) against ωB97M-V": {"on_each_member's_sign": {"agree": 4, "disagree": 0}, "on_each_pair's_order": {"agree": 6, "disagree": 0}, "mean_difference": -1.72, "mean_absolute_difference_as_percent_of_the_mean_size": 2.8, "mean_absolute_difference_in_changes_between_members_as_percent_of_their_mean_size": 8.5}, "r²SCAN-D4 against ωB97M-V": {"on_each_member's_sign": {"agree": 4, "disagree": 0}, "on_each_pair's_order": {"agree": 6, "disagree": 0}, "mean_difference": 41.8, "mean_absolute_difference_as_percent_of_the_mean_size": 38.9, "mean_absolute_difference_in_changes_between_members_as_percent_of_their_mean_size": 12.2}, "ωB97M(2) against ωB97M-V": {"on_each_member's_sign": {"agree": 4, "disagree": 0}, "on_each_pair's_order": {"agree": 6, "disagree": 0}, "mean_difference": 141.0, "mean_absolute_difference_as_percent_of_the_mean_size": 131.4, "mean_absolute_difference_in_changes_between_members_as_percent_of_their_mean_size": 9.5}}}, {"quantity": "the saddle point's enthalpy over the separate reactants at 298 K, in kJ/mol", "methods_and_checks": ["Single points, in Gaussian bases, on PBE0-D3(BJ) structures, with shared vibrational and spin–orbit terms. CCSD(T) is in a triple-zeta basis, with MP2's correction to quadruple zeta. A member may never have been made. The check that follows covers only the members that are marked as within it. A check on 9 measured activation energies (of β-hydride elimination from alkyls of B, Al and Ga, and of the decay of SiH4, Si2H6 and GeH4) missed its marks, as only 5 gave a saddle in PBE0. With ωB97M-V added for such saddles, 9 of the same cases give one, and ωB97M-V is off by a mean of 10 kJ/mol (6.3%), and most on Si2H6, whose saddle lies under its products. Its changes between like molecules are 83% off, and too few are clear for a verdict. Any complex of the two reactants isn't calculated here. Where a Lewis acid meets a base such as NH3 or H2O, the barrier from their complex can be higher by 100 kJ/mol or more."], "members": [{"member": "H2, which leaves H on the centre and gives H–EtCp", "note": "The saddle is a doublet, and leads to products of that spin or to their complex. Reaching the quartet product needs a change of spin, and a saddle in that spin may lie lower. Oxidative addition followed by reductive elimination, a common path on a centre with d electrons to spare, wasn't searched. Without the double hybrid the functionals' values of the reaction energy still span 54 kJ/mol, and no CCSD(T) decides between them. In ωB97M-V the quartet of Co(EtCp)2 is only 18 kJ/mol higher, which is too little to be sure of its spin. Its own record has more doubts.", "ωB97M-V": 157.1, "PBE0-D3(BJ)": 135.5, "r²SCAN-D4": 131.6, "ωB97M(2)": 173.0}, {"member": "HF, which leaves F on the centre and gives H–EtCp", "note": "The saddle is a doublet, and leads to products of that spin or to their complex. Reaching the quartet product needs a change of spin, and a saddle in that spin may lie lower. The reaction energy by ωB97M(2) lies 103 kJ/mol outside the range of ωB97M-V, PBE0-D3(BJ) and r²SCAN-D4. Either side may be wrong, as where one determinant describes a species badly. In ωB97M-V the quartet of Co(EtCp)2 is only 18 kJ/mol higher, which is too little to be sure of its spin. Its own record has more doubts.", "ωB97M-V": 77.8, "PBE0-D3(BJ)": 72.9, "r²SCAN-D4": 64.3, "ωB97M(2)": 138.7}, {"member": "NH3, which leaves NH2 on the centre and gives H–EtCp", "note": "The saddle is a doublet, and leads to products of that spin or to their complex. Reaching the quartet product needs a change of spin, and a saddle in that spin may lie lower. The reaction energy by ωB97M(2) lies 100 kJ/mol outside the range of ωB97M-V, PBE0-D3(BJ) and r²SCAN-D4. Either side may be wrong, as where one determinant describes a species badly. In ωB97M-V the quartet of Co(EtCp)2 is only 18 kJ/mol higher, which is too little to be sure of its spin. Its own record has more doubts.", "ωB97M-V": 138.7, "PBE0-D3(BJ)": 121.5, "r²SCAN-D4": 111.8, "ωB97M(2)": 172.3}, {"member": "H2O, which leaves OH on the centre and gives H–EtCp", "note": "The saddle is a doublet, and leads to products of that spin or to their complex. Reaching the quartet product needs a change of spin, and a saddle in that spin may lie lower. The reaction energy by ωB97M(2) lies 100 kJ/mol outside the range of ωB97M-V, PBE0-D3(BJ) and r²SCAN-D4. Either side may be wrong, as where one determinant describes a species badly. In ωB97M-V the quartet of Co(EtCp)2 is only 18 kJ/mol higher, which is too little to be sure of its spin. Its own record has more doubts.", "ωB97M-V": 115.6, "PBE0-D3(BJ)": 104.0, "r²SCAN-D4": 94.0, "ωB97M(2)": 161.9}], "agreement": {"margin": 4.0, "all methods": {"on_each_member's_sign": {"agree": 4, "disagree": 0}, "on_each_pair's_order": {"agree": 5, "disagree": 0, "too_close_to_tell": 1}}, "PBE0-D3(BJ) against ωB97M-V": {"on_each_member's_sign": {"agree": 4, "disagree": 0}, "on_each_pair's_order": {"agree": 6, "disagree": 0}, "mean_difference": -13.8, "mean_absolute_difference_as_percent_of_the_mean_size": 11.3, "mean_absolute_difference_in_changes_between_members_as_percent_of_their_mean_size": 21.3}, "r²SCAN-D4 against ωB97M-V": {"on_each_member's_sign": {"agree": 4, "disagree": 0}, "on_each_pair's_order": {"agree": 6, "disagree": 0}, "mean_difference": -21.9, "mean_absolute_difference_as_percent_of_the_mean_size": 17.9, "mean_absolute_difference_in_changes_between_members_as_percent_of_their_mean_size": 16.9}, "ωB97M(2) against ωB97M-V": {"on_each_member's_sign": {"agree": 4, "disagree": 0}, "on_each_pair's_order": {"agree": 5, "disagree": 0, "too_close_to_tell": 1}, "mean_difference": 39.2, "mean_absolute_difference_as_percent_of_the_mean_size": 32.0, "mean_absolute_difference_in_changes_between_members_as_percent_of_their_mean_size": 56.6}}}]}